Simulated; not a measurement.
{"formula": "CsK2LiCl4", "space_group": "Cmcm", "property": "spin–orbit splittings at the band edges", "method": {"name": "r²SCAN with spin–orbit coupling", "program": "dft", "known_error": "In our tests on 11 semiconductors with no atom heavier than tellurium, r²SCAN's split-off energies were typically 5% under the measured ones (in Carrier and Wei, arXiv:cond-mat/0403409), while its gaps are usually too narrow, and its spin splittings have had only one test against measurement (Sakano et al., arXiv:1205.3005)."}, "notes": ["The bands, and so the gap, were made self-consistent with spin–orbit coupling, with no atom moved.", "The crystal has an inversion, which with time reversal keeps every level twofold, so no band's spins are split.", "The remaining notes are on the crystal's structure and ground state.", "The gap of a halide in r²SCAN+rVV10 is typically 25 to 35% too narrow, by our tests."], "structure": {"cell": {"a": 4.317, "b": 14.953, "c": 14.996}, "sites": [["Cs", "4c", 0, 0.1001, 0.25], ["K", "8f", 0, 0.366, 0.0482], ["Li", "4c", 0, 0.8305, 0.25], ["Cl", "4a", 0, 0, 0], ["Cl", "4c", 0, 0.4123, 0.25], ["Cl", "8f", 0, 0.2626, 0.6264]], "relaxed_in": "r²SCAN+rVV10", "starting_structure": "a calculated one from the Alexandria database"}, "values": {"r²SCAN_gap_without_the_coupling_eV": 5.81, "r²SCAN_gap_with_the_coupling_eV": 5.79, "valence_top_at": "Γ", "conduction_bottom_at": "Γ", "valence_spin_splitting_meV": 0, "valence_spin_splitting_coefficient_α_eV_Å": 0, "conduction_spin_splitting_meV": 0, "conduction_spin_splitting_coefficient_α_eV_Å": 0}, "ground_state": {"method": "r²SCAN+rVV10", "program": "dft", "energy_above_hull_meV_per_atom": 17, "magnetic_order": "none"}, "notes_on_the_results": {"notes": ["Without the coupling, neither edge is a threefold level that lies clear of the other bands, so no split-off energy is given."]}, "run_times": {"this_property": ["r²SCAN single point, 2 runs (16 atoms): 25 s (24 k-points) and 41 s (80 k-points) on 4 vCPUs (Intel Xeon).", "r²SCAN single point with band energies (16 atoms, 24 k-points, bands at 60 k-points): 17 s on 16 vCPUs (Intel Xeon).", "r²SCAN single point with band energies (16 atoms, 24 k-points, bands at 6 k-points): 14 s on 4 vCPUs (Intel Xeon).", "r²SCAN+SOC single point with band energies (16 atoms, 24 k-points, with a search for the band edges over many further k-points): 26 s on 16 vCPUs (Intel Xeon).", "Together these used 17 vCPU-minutes."]}}